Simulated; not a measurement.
{"formula": "Sr2YAsO6", "space_group": "Fm-3m", "property": "relaxed structure and formation energy", "method": {"name": "r²SCAN", "program": "dft", "known_error": "On oxides and halides in our tests, it missed measured formation enthalpies by 0.07 eV per atom and volumes by 1% on average. Its competing phases and elements may have used any of our builds. Put on one zero, their energies agreed within 0.13 meV per atom in nine of ten, but about one magnetic run in fifty ended in another state."}, "notes": ["A learned potential took the relaxation's first steps, and DFT finished it. No distortion of lower symmetry was looked for, except any that an order of spins or orbitals brings, so the crystal may be unstable against one.", "The hull is built from a list of measured and predicted phases of these elements, in the same method. Most of those were relaxed by a learned potential and then loosely by DFT, which in a few left the potential's cell as it was.", "In our tests the cohesive energies of 22 transition metals missed by 0.4 eV per atom on average, and a compound carries its elements' errors in proportion.", "Our list of phases has no other structure of this formula, so none was compared.", "The gap in r²SCAN is typically 20 to 30% too narrow, by our tests."], "values": {"formation_energy_eV_per_atom": -2.839, "energy_above_hull_meV_per_atom": 67, "cohesive_energy_eV_per_atom": 5.6, "band_gap_eV": 4.71, "gap_is_direct": false, "least_direct_gap_eV": 4.78, "density_g_per_cm3": 5.56, "volume_Å3_per_atom": 12.98, "magnetic_order": "none", "dimensions_of_bonding": 3, "is_polar": false, "nearest_neighbours_Å": {"As–O": 1.83, "Y–O": 2.19, "Sr–O": 2.85}, "neighbours": {"Sr": "12 O at 2.85 Å [SrO₁₂ cuboctahedron]", "Y": "6 O at 2.19 Å [YO₆ octahedron]", "As": "6 O at 1.83 Å [AsO₆ octahedron]", "O": "1 As at 1.83 Å, 1 Y at 2.19 Å and 4 Sr at 2.85 Å"}, "shortest_distances_of_other_pairs_Å": {"Sr–Y": 3.48}, "lowest_mixture_of_other_formulas": [{"formula": "Sr3(AsO4)2", "space_group": "R-3m", "share_of_atoms": 0.65, "formation_energy_eV_per_atom": -2.519, "structure_is_from": "the Materials Project"}, {"formula": "SrY2O4", "space_group": "Pnma", "share_of_atoms": 0.35, "formation_energy_eV_per_atom": -3.626, "structure_is_from": "the Materials Project"}], "energy_above_that_mixture_meV_per_atom": 67}, "structure": {"cell": {"a": 8.038}, "sites": [["Sr", "8c", 0.25, 0.25, 0.25], ["Y", "4a", 0, 0, 0], ["As", "4b", 0.5, 0.5, 0.5], ["O", "24e", 0.2719, 0, 0]], "relaxed_in": "r²SCAN", "before_relaxation": {"source": "a guess, made by putting other elements into a known structure and scaling its cell", "space_group": "Fm-3m", "cell": {"a": 8.168}, "sites": [["Sr", "8c", 0.25, 0.25, 0.25], ["Y", "4a", 0, 0, 0], ["As", "4b", 0.5, 0.5, 0.5], ["O", "24e", 0.2628, 0, 0]]}}, "notes_on_the_results": {"notes": ["Through its 12 O, Sr shares faces with 6 Sr, 4 Y and 4 As, and corners with 12 Sr. Through its 6 O, Y shares faces with 8 Sr, and corners with 6 As. Through its 6 O, As shares faces with 8 Sr, and corners with 6 Y.", "The formation energy is relative to fcc Sr (ferromagnetic in r²SCAN, unlike the real metal; the moments lower that metal by about 8 meV per Sr atom), hcp Y (ferromagnetic in r²SCAN, unlike the real metal; the moments lower that metal by about 40 meV per Y atom), black As (not its usual form) and O₂ molecules.", "No moments survive from a start with parallel spins.", "The band gap is indirect, from Γ to X. The least direct gap lies at X."]}, "run_times": {"relaxation_and_ground_state": ["The learned potential PET-MAD, first guess at the structure, which DFT may not use (10 atoms): 12 s on 4 vCPUs (AMD EPYC).", "r²SCAN single point, 2 runs (10 atoms): 6 s (4×4×4 k-mesh, spin-polarised) and 6 s (7×7×7 k-mesh) on 4 vCPUs (AMD EPYC).", "r²SCAN relaxation (10 atoms, 4×4×4 k-mesh, 4 steps): 7 s on 4 vCPUs (AMD EPYC).", "r²SCAN single point with band energies, 2 runs (10 atoms, 4×4×4 k-mesh): 5 s (bands at 6 k-points) and 6 s (bands at 32 k-points) on 4 vCPUs (AMD EPYC).", "Together these used 2.8 vCPU-minutes."]}}